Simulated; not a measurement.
{"formula": "LaSeF", "space_group": "P6_3/mmc", "property": "point defect", "of": {"defect": "interstitial H"}, "method": {"name": "DD-RSH-CAM supercell at one k-point, with the atoms held where r²SCAN left them after a search in PBEsol, and corrected for its size", "program": "VASP 6.6.1, with our DFT code for the band gap and the permittivities, and pydefect 0.10.1 for the correction", "known_error": "Hydrogen's levels were 0.13 eV from measured ones on average in eight semiconductors."}, "notes": ["Charges from +1 to −1 were calculated, in a supercell of 48 atoms whose images lie 11.0 Å apart. There, at one mean-value k-point, away from Γ, VASP relaxed eleven defect structures with PBEsol, and then, with r²SCAN, the best at each charge that the defect held. A relaxation stops, often at its first step in the second functional, once it is predicted to gain under 4 meV more in the first or 8 meV in the second, and that gain is counted. One that runs out of steps may have up to 50 meV left. The size correction (after Kumagai and Oba) uses a static permittivity of 18 to 21 by axis.", "VASP then ran DD-RSH-CAM on four of the defect's structures and on the perfect cell, with the atoms held. Those are the states that were stable in r²SCAN or might become so, and the hybrid hasn't tested any other charge. The valence-band top is the perfect cell's highest level, moved by r²SCAN's step from its k-point to the true top, and the gap of 3.1 eV is DD-RSH-CAM's by our DFT code. DD-RSH-CAM's share of exact exchange falls from 100% at short range to 17% at long range, which is the inverse of the crystal's electronic permittivity, and is half way between at 0.4 Å.", "Only its likeliest places were calculated, so a lower one may have been missed. Only the nearest neighbours are listed, so longer bonds may be left out.", "In our tests on seven alkali halides, DD-RSH-CAM's gap was within 0.45 eV of the measured one in five, and 0.8 and 1.3 eV too wide in the two fluorides. So this gap may be too wide, and levels may lie nearer one edge or both than is given.", "The remaining notes are on the crystal's structure and ground state.", "The gap in r²SCAN is typically 20 to 30% too narrow, by our tests."], "caution": "Some of these results are doubtful; see the notes after them.", "structure": {"cell": {"a": 4.223, "c": 8.247}, "sites": [["La", "2c", "1/3", "2/3", 0.25], ["Se", "2a", 0, 0, 0], ["F", "2d", "1/3", "2/3", 0.75]], "relaxed_in": "r²SCAN", "starting_structure": "a calculated one from the Materials Project"}, "values": {"host_band_gap_eV": 3.06, "stable_charges": [1, -1], "transition_levels": [{"charges": "+1/-1", "above_valence_band_eV": 2.42, "below_conduction_band_eV": 0.63}]}, "ground_state": {"method": "r²SCAN", "program": "our DFT code", "energy_above_hull_meV_per_atom": 0, "magnetic_order": "none"}, "notes_on_the_results": {"notes": ["As the Fermi level rises through the gap, the defect's charge goes from +1 to −1. (+1/−1) lies 2.42 eV above the valence-band top and 0.63 eV below the conduction-band bottom. It takes more than one electron at once (negative U), and there the charge 0 lies 0.53 eV higher.", "Counting from the valence-band top, the study from r²SCAN's energies, in HSE06's gap of 2.6 eV, has (+1/−1) at 1.98 eV. That puts (+1/−1) 0.65 eV below HSE06's conduction-band bottom.", "At a charge of +1, it has 1 Se at 1.53 Å. At a charge of −1, it has 3 La at 2.31 Å, 2 Se at 2.36 Å and 3 F at 2.45 Å.", "Much of the conduction-band bottom lies on La, whose 4f levels r²SCAN misplaces, so the defect's levels are less sure than usual.", "The remaining notes are on the crystal's structure and ground state.", "Only estimates put some other structures of this formula higher, so one may still be lower. They rest partly on a stored DFT result in our DFT code's r²SCAN+D4, shifted by a fit to the scale of our DFT code's r²SCAN, and partly on structures that a learned potential relaxed, and DFT didn't."]}, "run_times": {"this_property": ["Our DFT code, r²SCAN DFPT permittivity and Born charges with their ground state (6 atoms, 196 k-points, further k-points of its own for the field's response): 30 s on 4 vCPUs (AMD EPYC).", "Our DFT code, RPA@r²SCAN dielectric matrix at one q-point with its ground state (6 atoms, 4 k-points, 1,143 empty bands, 150 eV screening cutoff): 8 s on 16 vCPUs (AMD EPYC).", "Our DFT code, DD-RSH-CAM single point (6 atoms, 108 k-points): 21 s on 16 vCPUs (AMD EPYC).", "Our DFT code, r²SCAN single point (6 atoms, 108 k-points): 6 s on 4 vCPUs (AMD EPYC).", "Our DFT code, HSE06 single point (6 atoms, 108 k-points): 20 s on 16 vCPUs (AMD EPYC).", "Our DFT code, r²SCAN single point with band energies (6 atoms, 196 k-points, bands at 4 k-points): 6 s on 4 vCPUs (AMD EPYC).", "Our DFT code, r²SCAN DFPT Γ-point phonons, permittivity and Born charges with their ground state (6 atoms, 196 k-points, further k-points of its own for the field's response): 24 s on 16 vCPUs (AMD EPYC).", "pydefect, finite-size charge corrections, 17 runs: 1 to 4 s each on 4 vCPUs, summing to 41 s.", "Its runs, timed or not, include those on the perfect crystal, and the semilocal search for the defect's structures."]}}